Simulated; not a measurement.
{"formula": "BiGe4Te5", "space_group": "Immm", "property": "surface energy and work function", "of": {"face": "(0 1 3)", "termination": "half a plane of Te, with Ge at 0.51 Å beneath it as cut"}, "method": {"name": "r²SCAN+rVV10 on a slab", "program": "dft", "known_error": "In our r²SCAN tests, work functions were 0.2 eV too low on average and up to 0.7 (37 faces of 16 crystals), and five elements' mean surface energies within 21% of measurement; compounds' are untested."}, "notes": ["The surface stress is rough: in our test on one face of a metal, it went from 0.8 to 1.9 N/m with the mesh and the thickness.", "The cut leaves half of one plane on each side, and a face that ends in a whole plane can have very different values.", "The cut breaks 16.9 Ge–Te (2.91 to 3.09 Å) and 1.7 Bi–Te (3.01 Å) bonds per nm², for the two new faces together.", "The slab is bare and stoichiometric. A learned potential (PET-OMat) chose its cut and starting positions, from which r²SCAN+rVV10 relaxed it, with its middle held. A reconstruction may have been missed, and no other thickness was tried.", "The values leave out spin–orbit coupling."], "caution": "Some of these results are doubtful; see the notes after them.", "values": {"surface_energy_J_per_m2": 0.34, "work_function_eV": 4.36, "tensile_surface_stress_averaged_over_directions_N_per_m": 0.1, "outer_atoms_move_out_from_slab_middle_A": {"Te": 0.0}}, "structure": {"cell": {"a": 4.155, "b": 6.024, "c": 22.008}, "sites": [["Bi", "2a", 0, 0, 0], ["Ge", "4i", 0, 0, 0.2031], ["Ge", "4i", 0, 0, 0.3963], ["Te", "2d", 0.5, 0, 0.5], ["Te", "4j", 0.5, 0, 0.1104], ["Te", "4j", 0.5, 0, 0.3028]], "relaxed_in": "r²SCAN+rVV10", "starting_structure": "a calculated one from the Alexandria database", "slab": {"atoms": 60, "thickness_A": 14.0, "surface_cell": {"a": 4.16, "b": 28.48, "gamma": 90.0}}}, "ground_state": {"method": "r²SCAN+rVV10", "program": "dft", "energy_above_hull_meV_per_atom": 121, "magnetic_order": "none"}, "notes_on_the_results": {"notes": ["Relaxing forms new Bi–Ge bonds of 3.07 Å.", "It moves Ge atoms by up to 1.3 Å, so the values are of a face that has rearranged, and may no longer end as it was cut.", "Relaxed in a learned potential, the crystal itself gains a little by distorting, which may have lowered this surface energy by up to 0.02 J/m².", "The atoms of so soft a crystal can stay where the learned potential left them, with forces under the limit, so the outer atoms' moves are unsure.", "The remaining notes are on the crystal's structure and ground state.", "Spin–orbit coupling takes the ground state's density of states at the Fermi level from 0.37 to 0.21 per eV per atom."]}, "run_times": {"this_property": ["The learned potential PET-OMat, first guess at the structure, which DFT may not use (10 atoms): 9 s on 4 vCPUs (AMD EPYC).", "The learned potential PET-OMat, screening and relaxations of candidate slabs, 3 runs (at most 112 atoms): from 51 s (1 face) to 3.7 min (14 faces) on 16 vCPUs, summing to 5.8 min.", "r²SCAN+rVV10 relaxation in a fixed cell (60 atoms, 18 k-points, cell with vacuum, 6 steps): 8 s on one H100 GPU.", "r²SCAN+rVV10 relaxation in a fixed cell, 3 runs (cell with vacuum): from 21 s (10 atoms, 54 k-points, 6 steps) to 2.2 min (60 atoms, 18 k-points, 8 steps) on 16 vCPUs, summing to 3.1 min.", "r²SCAN+rVV10 single point, 7 runs: from 25 s (10 atoms, 117 k-points, cell with vacuum) to 4.2 min (60 atoms, 26 k-points, cell with vacuum) on 16 vCPUs, summing to 9.4 min.", "r²SCAN+rVV10 single point (20 atoms, 468 k-points): 4.4 min on 4 vCPUs (Intel Xeon 6975P-C).", "Together these used 5.2 vCPU-hours and 8 s of an H100.", "These runs were for 4 cuts of its faces together."]}}